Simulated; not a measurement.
{"formula": "Y3Sc", "space_group": "Pmm2", "property": "electric field gradients and quadrupole couplings", "method": {"name": "r²SCAN", "program": "dft", "known_error": "In our tests on 74 crystals, none a known magnet or with a U, 83 quadrupole couplings lay typically 10% from the measured ones, but small ones can be far off, and in four salts with nearly degenerate d orbitals Fe's Mössbauer splittings were mostly 1.6 to 3 times too large."}, "notes": ["The gradients are for atoms at rest. Vzz is the tensor's principal value of largest size. A coupling is the size of eQVzz/h, for the isotope's tabulated quadrupole moment Q (Stone, IAEA, INDC(NDS)-0833, 2021). A site's number counts its element's sites in the structure's order.", "The gradients are those of the magnetic state, whose order, uneven filling of the orbitals or slight distortion can give a site a gradient or an asymmetry that the structure's symmetry forbids. Where it makes a site's atoms differ, the largest is given. An NQR line leaves out the hyperfine field of that order, which would split it.", "The remaining notes are on the crystal's structure and ground state.", "r²SCAN can give a metal moments that are too large, or that the real one lacks, and can choose the wrong order."], "caution": "Some of these results are doubtful; see the notes after them.", "values": {"sites": {"Y1": {"Vzz_1e21_V_per_m2": 0.27, "asymmetry": 0.04}, "Y2": {"Vzz_1e21_V_per_m2": 1.75, "asymmetry": 0.63}, "Y3": {"Vzz_1e21_V_per_m2": 0.71, "asymmetry": 0.29}, "Sc": {"Vzz_1e21_V_per_m2": 0.08, "asymmetry": 0.15, "Vzz_axis": "along a (towards a neighbouring Sc)", "isotope": "45Sc", "quadrupole_coupling_size_MHz": 0.418, "highest_NQR_line_MHz": 0.089}}}, "structure": {"cell": {"a": 3.564, "b": 5.735, "c": 6.161}, "sites": [["Y", "1a", 0, 0, 0], ["Y", "1b", 0, 0.5, 0.3399], ["Y", "1c", 0.5, 0, 0.5104], ["Sc", "1d", 0.5, 0.5, 0.8369]], "relaxed_in": "r²SCAN", "starting_structure": "a calculated one from the Alexandria database"}, "ground_state": {"method": "r²SCAN", "program": "dft", "energy_above_hull_meV_per_atom": 35, "magnetic_order": "ferromagnetic"}, "notes_on_the_results": {"notes": ["At Y1, Y2 and Y3, a coarser mesh of k-points may change the gradient by up to a quarter, or by 0.04 × 10²¹ V/m² where it is small.", "The remaining notes are on the crystal's structure and ground state.", "Another structure of this formula, one built by analogy with a form of Ho₃Sc, in space group P6_3/mmc, lies 12 meV per atom below the crystal."]}, "run_times": {"this_property": ["r²SCAN single point with electric field gradients, 2 runs (4 atoms, spin-polarised): 56 s (3,168 k-points) and 1.9 min (8,008 k-points) on 16 vCPUs (AMD EPYC)."]}}